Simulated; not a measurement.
{"formula": "Cu3MnO6", "space_group": "Cmmm", "property": "magnetic moments under pressure", "method": {"name": "r²SCAN+U (U = 1.7 eV on Mn), from cells of slightly less and more volume with the shape and atoms relaxed, at 0 K", "program": "dft", "known_error": "In our tests of r²SCAN on three strongly magnetic metals, the net moment's fall with pressure was within 12% of the measured one in two of them, but three times too small in YFe₂, and in 29 crystals whose d ln m/d ln V was 1 or more, another meta-GGA found no magnetic order in half, and typically differed by a factor of two in the rest."}, "notes": ["The remaining notes are on the crystal's structure and ground state.", "r²SCAN binds monovalent Cu in oxides too weakly against divalent Cu and the metal, by about 0.1 eV for each Cu atom in our test against measurement. So it makes Cu₂O unstable against CuO and Cu, though the real one is stable.", "A non-collinear magnetic order, of which none was calculated, may be lower.", "r²SCAN+U can choose the wrong magnetic order, or give one to a crystal that really has none."], "caution": "The crystal's structure or ground state is in some doubt; see the notes after the results.", "structure": {"cell": {"a": 7.014, "b": 9.553, "c": 2.949}, "sites": [["Cu", "2a", 0, 0, 0], ["Cu", "4f", 0.25, 0.25, 0.5], ["Mn", "2b", 0.5, 0, 0], ["O", "4j", 0, 0.3652, 0.5], ["O", "8p", 0.1896, 0.1275, 0]], "relaxed_in": "r²SCAN+U (U = 1.7 eV on Mn)", "starting_structure": "a calculated one from the Alexandria database"}, "values": {"log_moment_slope_with_log_volume": 0.19, "hydrostatic_bulk_modulus_GPa": 181}, "ground_state": {"method": "r²SCAN+U", "program": "dft", "energy_above_hull_meV_per_atom": 80, "magnetic_order": "ferrimagnetic", "kind_of_order_is_decided_in_this_method": false}, "notes_on_the_results": {"notes": ["With 2% less and more volume (steps of 0.02 in ln V), and the shape and atoms relaxed, in the same magnetic order, the pressure changes by +3.81 and −3.45 GPa, which is a bulk modulus of 181 GPa. Each 1% of volume changes a by 0.47%, b by 0.22% and c by 0.31%.", "The integral of the spin density's size, which is 0.76 μB per atom, changes by −0.38% when squeezed and by +0.38% when stretched, so d ln m/d ln V is 0.19. The net moment changes by −0.022 and +0.022 μB per formula unit.", "The remaining notes are on the crystal's structure and ground state.", "The crystal comes out as a metal with its U, which suits insulators: a U favours moments, and an order of charges or orbitals that would open a gap can be missed."]}, "run_times": {"this_property": ["r²SCAN+U relaxation in a fixed cell, 6 runs (10 atoms, 882 k-points, spin-polarised): from 16 s to 28 s (both of those: 3 steps) on 16 vCPUs (AMD EPYC), summing to 2.3 min."]}}